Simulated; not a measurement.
{"formula": "ZrC", "space_group": "Fm-3m", "property": "orbital make-up of the electronic states", "method": {"name": "r²SCAN, with Löwdin's projections of the states", "program": "our DFT code", "known_error": "In our tests on 61 crystals, our DFT code and VASP agreed within 0.05 eV on a centre and 1 point on a share nine times in ten, but another choice of orbitals often changes a share by 10 to 60% of itself, and typically moves a centre by 0.1 eV, or by 0.3 for an early metal's d and 0.7 for a metal's p."}, "notes": ["Our DFT code projects the states on free atoms' orbitals, made orthogonal by Löwdin's method, and our own script averages over energy, so counts and shares are approximate.", "A shell's centre is the mean energy of the middle 80% of its filled states, over all its element's atoms, and its marks are the means around their 10% and 90% points. Its count includes its share of the bonds, so a formally empty shell has one too.", "Energies are from the Fermi level, and states are counted down to −17 eV. A shell may have gaps between its marks, so its centre is a mean and needn't be a level. Weight in a distant band can pull a mark far out, and the centre too.", "Densities of states are of both spins, and are converged to about 5%, except beside narrow peaks and in dips. Those at the Fermi level are averaged over about 0.1 eV, so beside a steep edge they take in its tail.", "The rest of the states lies in shells that aren't named, such as most elements' outer s, or in no orbital, as between the atoms. Most metals' empty p shells aren't projected on, so their neighbours' counts and shares take in part of that weight."], "values": {"filled_shells": {"Zr 4d": {"electrons_per_atom": 2.7, "centre_eV": null, "lower_mark_eV": null, "upper_mark_eV": -1.4}, "C 2p": {"electrons_per_atom": 3.3, "centre_eV": -2.57, "lower_mark_eV": -4.1, "upper_mark_eV": -1.2}}, "states_at_the_fermi_level_per_eV_per_atom": 0.13, "mean_states_per_eV_per_atom_in_ranges_from_the_fermi_level": {"−1.5 to 0 eV": 0.26, "−0.3 to 0 eV": 0.11, "0 to 0.3 eV": 0.13, "0 to 1.5 eV": 0.19}, "shares_at_the_fermi_level_percent": {"C 2p": 65, "Zr 4d": 31, "the rest": 4}, "states_at_the_fermi_level_per_eV_per_atom_of_its_element": {"Zr 4d": 0.081, "C 2p": 0.17}}, "structure": {"cell": {"a": 4.711}, "sites": [["Zr", "4a", 0, 0, 0], ["C", "4b", 0.5, 0.5, 0.5]], "relaxed_in": "r²SCAN", "starting_structure": "a measured one from the Crystallography Open Database"}, "ground_state": {"method": "r²SCAN", "program": "our DFT code", "energy_above_hull_meV_per_atom": 0, "magnetic_order": "none"}, "notes_on_the_results": {"notes": ["Part of Zr 4d lies far down, among the s bands, which pull its lower mark down to −9.2 eV, and can pull its centre too, which comes out at −3.22 eV, so neither is given as a value.", "Within 1.5 eV of the Fermi level the density of states, per eV and atom and averaged over about 0.1 eV, is highest (0.49) at the lower end of that range. Within 1.5 eV of the Fermi level it is lowest (0.11) at −0.10 eV."]}, "run_times": {"this_property": ["Our DFT code, r²SCAN single point with density of states (2 atoms, 13×13×13 k-mesh, 24×24×24 k-mesh for the density of states): 3 s on 4 vCPUs (AMD EPYC)."]}}